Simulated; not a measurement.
{"formula": "Lu3ScO6", "space_group": "R-3", "property": "vacancy", "of": {"defect": "Sc vacancy", "site": ["Sc", "3a", 0, 0, 0], "charge": 0}, "method": {"name": "r²SCAN supercell, relaxed in a fixed cell", "program": "dft", "known_error": "In 25 pure metals the vacancy's energy was 0.3 eV from the measured one on average and up to 1.1 eV off, and five vacancies other than O's in compounds with a gap were 0.2 to 1.1 eV too low; no alloy or metallic compound was checked, and of magnetic compounds only two oxides, whose O vacancies were 0.3 and 0.9 eV too high."}, "notes": ["It is in a supercell of 80 atoms that repeats every 10.8 Å.", "In the compound the chemical potential of Sc is at most its element's, and wherever it is lower, the vacancy costs less by as much.", "Only the neutral defect was calculated, though in a crystal with a gap a charged one may cost less.", "An element's sites are numbered in the order in which the structure lists them.", "The remaining notes are on the crystal's structure and ground state.", "The gap in r²SCAN is typically 20 to 30% too narrow, by our tests."], "caution": "Some of these results are doubtful; see the notes after them.", "values": {"formation_energy_with_its_atom_put_in_its_element_eV": 14.31, "the_same_with_no_atom_moved_eV": 15.05, "element_as": "hcp Sc (space group P6_3/mmc, ferromagnetic in r²SCAN, unlike the real metal; the moments lower that metal by about 40 meV per Sc atom)", "change_of_net_moment_muB": 1.0}, "structure": {"cell": {"a": 9.266, "c": 10.786}, "sites": [["Lu", "18f", 0.0411, 0.2666, 0.2062], ["Sc", "3a", 0, 0, 0], ["Sc", "3b", 0, 0, 0.5], ["O", "18f", 0.0258, 0.2112, 0.4024], ["O", "18f", 0.0279, 0.1865, 0.8771]], "relaxed_in": "r²SCAN", "starting_structure": "a guess, made by putting other elements into another crystal's structure, and relaxing or resizing it with learned potentials"}, "ground_state": {"method": "r²SCAN", "program": "dft", "energy_above_hull_meV_per_atom": 0, "magnetic_order": "none"}, "notes_on_the_results": {"notes": ["Of the sites that DFT relaxed, the cheapest is Sc1.", "Relaxing moves the nearest atoms: 6 O by between 0.27 Å inwards and 0.21 Å outwards. That counts only the distance from the site, and the whole move is up to 1.04 Å. The distances that shorten by 0.4 Å or more, to under 3.6 Å, are 1 O–O from 3.10 to 1.34 Å, 2 Lu–O from 3.62 to 3.00 Å, 1 Lu–O from 4.27 to 3.33 Å, 1 Lu–O from 4.28 to 3.50 Å, 1 O–O from 3.38 to 2.82 Å, 1 O–O from 3.72 to 3.24 Å and 1 more, which may include new bonds.", "The crystal's gap in r²SCAN is 4.77 eV, and the vacancy leaves 1.0 electrons in it, about 0.3 eV above the valence band, and 1.0 empty states in it, about 1.0 eV above the valence band, and 1.0 empty states in it, about 4.4 eV above the valence band. Further empty levels lie down to about 0.2 eV under the conduction band, and further filled levels lie up to about 0.3 eV above the valence band.", "Many real oxides, nitrides and halides trap a hole on one or two anions beside a cation's vacancy, and a functional without exact exchange tends to spread it. So such a vacancy's empty levels may lie much deeper in the gap, and nothing here shows that it is a shallow acceptor.", "A learned potential (PET-OMat) gave DFT its first guesses. It also pushed the atoms around this vacancy to look for other minima, and the lowest that it reached in that way led DFT to the form that counts. Such a search can miss a still lower one. Six further starting structures for DFT had a new bond between two of the vacancy's anions, or one anion moved into the empty site. Those gave no clearly lower form. Also relaxed: Sc1 from its first guess, 0.03 eV higher (its largest move is O's 0.14 Å and its highest filled level lies about 0.4 eV above the valence band); Sc1 from a starting structure with bonded anions, 0.39 eV higher (its largest move is O's 0.80 Å, its shortest new contact is O–O at 1.51 Å and its highest filled level lies about 0.4 eV above the valence band); Sc2 from a pushed guess, 0.51 eV higher (its largest move is O's 1.63 Å and its shortest new contact is O–O at 1.34 Å); Sc2 from its first guess, 0.54 eV higher; Sc2 from a starting structure with bonded anions, 0.81 eV higher."]}, "run_times": {"this_property": ["The learned potential PET-OMat, relaxations of a supercell with a vacancy (79 atoms, 2 defect positions): 45 s on 16 vCPUs (AMD EPYC).", "r²SCAN relaxation in a fixed cell, 21 runs (5 k-points): from 17 s (79 atoms, 4 steps) to 2.8 min (79 atoms, spin-polarised, 11 steps) on 16 vCPUs (AMD EPYC), summing to 29 min.", "r²SCAN single point, 28 runs (79 atoms, spin-polarised): from 22 s (5 k-points) to 3.2 min (3×3×3 k-mesh) on 16 vCPUs (AMD EPYC), summing to 26 min.", "r²SCAN single point, 2 runs (20 atoms): 7 s (20 k-points) and 14 s (108 k-points) on 4 vCPUs (AMD EPYC).", "Together these used 15 vCPU-hours.", "Its runs, timed or not, include those on the perfect crystal, but not any shared ones behind its element's energy."]}}